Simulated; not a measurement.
{"material": "ZnO with Be on 25% of the cation sites, as a (0001) film at -2% biaxial strain", "series": ["ZnO with n Be on cation sites, in a cell of 48 formula units, as a film at -2% strain: the number n changes", "ZnO with 12 Be on cation sites, in a cell of 48 formula units, as a film: the strain changes", "ZnO with 12 X on cation sites, in a cell of 48 formula units, as a film at -2% strain: the element X changes"], "method": "Plane-wave PAW DFT in our DFT code, with static nuclei, in a neutral periodic cell of 48 formula units, Zn36Be12O48. Structures were searched with the learned potential PET-MAD, which also proposed the steps, and relaxed on r²SCAN+rVV10's forces at the k-point (¼, ¼, ¼). Values in r²SCAN, PBEsol and LDA are each relaxed again in that functional, on its own lattice, and HSE06's are single points on the r²SCAN+rVV10 structures. Energies, gaps and charges are taken on four k-points that include Γ, after a search for lower electronic states, which also tries spin in the main method, and in the others if the gap is narrow. A gap is between the last filled and the first empty level there, a defect's included. The smooth cutoff is centred at 570 eV, or 510 eV in HSE06. The film is a bulk cell with no surfaces, whose plane is held at this strain from the same composition's stress-free wurtzite phase (positive is tensile). Its height is free. The cations are in one fixed quasi-random arrangement. Coordinations are Hoppe's effective ones, with their weighted bond lengths. The layered structure is the wurtzite's own cell, relaxed with each column's mean buckling held at zero, so it needn't be a minimum. Two cells' levels are lined up by the mean electrostatic potential at their O atoms. There is no vibrational, surface or interface energy.", "known_errors": ["The checks against measurements give mean differences, for r²SCAN+rVV10 unless another method is named. Our marks were set beforehand. A value's is in brackets, and changes between compositions or stresses have to be within 50% of their size, with 80% going the right way.", "The lattice constant a, against AlScN and GaScN films: 0.8% off on 13 values (mark 1%); the changes are 31% off; 9 of 9 go the right way. This met our marks.", "The ratio c/a, against AlScN, AlBN, GaScN and ZnMgO films: 0.9% off on 20 values (mark 1.5%); the changes are 33% off; 12 of 12 go the right way. This met our marks.", "The HSE06 gap, against AlScN, AlBN, AlYN and ZnMgO films: 12% off on 13 values (mark 10%); the changes are 39% off; 7 of 8 go the right way. This missed our marks.", "The dopant's share past which rock salt is lower than wurtzite, against where it first appears in films: 33% off on 4 values (mark 25%). This missed our marks. It's 49% against 35 to 40% in AlScN, 37% against 58% in ZnMgO, and 19% against 30% in AlCrN.", "Other dopants weren't checked, nor the effects of vacancies or strain.", "VASP's r²SCAN+rVV10 differs by 1% on 7 energies (of 339 meV per formula unit on average).", "In undoped crystals, on 33 energies (of 350 meV per formula unit on average), the differences from the RPA are 3% for r²SCAN+rVV10, 5% for r²SCAN, 9% for PBEsol, 6% for LDA and 4% for HSE06.", "A doped cell's stress-free phases are searched twice, the second time harder. So a lower form may remain.", "Another quasi-random arrangement of the dopants changed 36 energies between phases by 5% on average, and 27 meV per formula unit at most."], "energy_over_the_wurtzite_phase_meV_per_formula_unit": {"layered hexagonal (held flat)": {"r²SCAN+rVV10": 292.0, "r²SCAN": 271.4, "PBEsol": 275.5, "LDA": 311.4, "HSE06": 264.3, "methods_agree_on_the_sign": "yes"}}, "lowest_of_these": {"r²SCAN+rVV10": "wurtzite", "r²SCAN": "wurtzite", "PBEsol": "wurtzite", "LDA": "wurtzite", "HSE06": "wurtzite"}, "changes": {"from": "ZnO with Be on 25% of the cation sites, as a (0001) film at 0% biaxial strain", "the layered hexagonal (held flat) phase's energy over the wurtzite phase's, in meV per formula unit": {"r²SCAN+rVV10": 56.6, "r²SCAN": 47.6, "PBEsol": 44.2, "LDA": 54.2, "HSE06": 32.4, "methods_agree_on_the_sign": "yes"}, "the wurtzite phase's gap, in eV": {"r²SCAN+rVV10": -0.01, "r²SCAN": -0.02, "PBEsol": -0.02, "LDA": -0.01, "HSE06": 0.0, "methods_agree_on_the_sign": "too close to tell"}, "the wurtzite phase's last filled and first empty levels, in eV": {"HSE06": [0.09, 0.09]}}, "phases": {"wurtzite": {"search": "PET-MAD relaxed 17 starts, of which 17 kept this phase, and r²SCAN+rVV10 refined 1.", "r²SCAN+rVV10": {"a_A": 3.027, "c_A": 5.067, "c_over_a": 1.674, "mean_u": 0.3718, "least_and_most_buckling_of_a_column_A": [0.56, 0.86], "volume_per_cation_site_A3": 20.1, "by_element": {"Zn": {"coordination": 4.0, "bond_A": 1.945, "bader_charge_e": 1.28}, "Be": {"coordination": 3.9, "bond_A": 1.67, "bader_charge_e": 1.76}, "O": {"coordination": 3.4, "bond_A": 1.828, "bader_charge_e": -1.4}}, "mean_stress_in_the_plane_GPa": -5.6}, "r²SCAN": {"a_A": 3.036, "c_A": 5.102}, "PBEsol": {"a_A": 3.03, "c_A": 5.08}, "LDA": {"a_A": 2.993, "c_A": 5.025}, "gap_eV": {"r²SCAN+rVV10": 2.08, "r²SCAN": 2.1, "PBEsol": 1.54, "LDA": 1.68, "HSE06": 3.42}}, "layered hexagonal (held flat)": {"r²SCAN+rVV10": {"a_A": 3.027, "c_A": 5.399, "c_over_a": 1.784, "mean_u": 0.5, "least_and_most_buckling_of_a_column_A": [0.0, 0.0], "volume_per_cation_site_A3": 21.42, "by_element": {"Zn": {"coordination": 3.5, "bond_A": 1.9, "bader_charge_e": 1.29}, "Be": {"coordination": 3.0, "bond_A": 1.542, "bader_charge_e": 1.75}, "O": {"coordination": 2.6, "bond_A": 1.727, "bader_charge_e": -1.41}}, "mean_stress_in_the_plane_GPa": -12.6}, "r²SCAN": {"a_A": 3.036, "c_A": 5.514}, "PBEsol": {"a_A": 3.03, "c_A": 5.538}, "LDA": {"a_A": 2.993, "c_A": 5.401}, "gap_eV": {"r²SCAN+rVV10": 1.98, "r²SCAN": 2.01, "PBEsol": 1.52, "LDA": 1.63, "HSE06": 3.32}, "last_filled_and_first_empty_levels'_shifts_from_the_wurtzite_phase_eV": {"HSE06": [-0.01, -0.11]}}}, "r²SCAN+rVV10_structure_of_the_wurtzite_phase": {"cell_A": [[9.081, 0.0, 0.0], [0.0, 10.485, 0.0], [0.0, 0.0, 10.135]], "fractional_positions": {"Zn": "0.0084 0.9855 0.9996; 0.1826 0.2433 0.9932; 0.9945 0.1724 0.2481; 0.1690 0.4248 0.2582; 0.0092 0.9963 0.5028; 0.1786 0.2482 0.5093; 0.0037 0.1620 0.7515; 0.1816 0.4205 0.7423; 0.0025 0.5072 0.0094; 0.0071 0.6762 0.2388; 0.1829 0.9115 0.2488; 0.0014 0.5059 0.4933; 0.1847 0.7479 0.5016; 0.0104 0.6696 0.7627; 0.1909 0.9134 0.7547; 0.3399 0.1641 0.2445; 0.4986 0.4208 0.2487; 0.4870 0.2522 0.5124; 0.3411 0.5032 0.9910; 0.4899 0.7541 0.0091; 0.4974 0.9096 0.2469; 0.4892 0.7463 0.4960; 0.4904 0.9177 0.7572; 0.8273 0.2476 0.0059; 0.6547 0.1770 0.2337; 0.6547 0.0070 0.4998; 0.8286 0.2557 0.4936; 0.6524 0.1727 0.7614; 0.8281 0.4168 0.7514; 0.6525 0.4879 0.0114; 0.8245 0.7526 0.0065; 0.8217 0.9167 0.2478; 0.6579 0.4991 0.4965; 0.8279 0.7496 0.5004; 0.6510 0.6531 0.7512; 0.8256 0.9139 0.7603", "Be": "0.1867 0.7528 0.9967; 0.3463 0.0006 0.9950; 0.4932 0.2412 0.9837; 0.3362 0.0041 0.4989; 0.3376 0.1658 0.7497; 0.4891 0.4129 0.7466; 0.3414 0.6593 0.2440; 0.3366 0.5040 0.4905; 0.3369 0.6624 0.7465; 0.6538 0.0061 0.0026; 0.8304 0.4277 0.2520; 0.6641 0.6600 0.2535", "O": "0.0034 0.9945 0.1918; 0.1692 0.2558 0.1849; 0.0046 0.1702 0.4398; 0.1896 0.4256 0.4533; 0.0070 0.9850 0.6950; 0.1890 0.2386 0.7021; 0.9995 0.1608 0.9426; 0.1654 0.4176 0.9337; 0.9818 0.4956 0.2002; 0.1997 0.7397 0.1691; 0.0067 0.6796 0.4304; 0.1941 0.9244 0.4430; 0.0000 0.5005 0.6846; 0.1927 0.7365 0.6915; 0.0235 0.6915 0.9560; 0.1992 0.9076 0.9495; 0.3392 0.0016 0.1556; 0.4888 0.2624 0.1467; 0.3356 0.1452 0.4341; 0.4742 0.4223 0.4394; 0.3392 0.0241 0.6691; 0.4737 0.2609 0.7017; 0.3515 0.1490 0.9213; 0.4959 0.3920 0.9155; 0.3336 0.5189 0.1822; 0.5017 0.7263 0.2028; 0.3332 0.6432 0.4133; 0.4768 0.9235 0.4401; 0.3549 0.5125 0.6827; 0.4779 0.7437 0.6905; 0.3212 0.6752 0.9165; 0.5018 0.9319 0.9504; 0.6589 0.0044 0.1652; 0.8279 0.2793 0.1966; 0.6536 0.1762 0.4251; 0.8314 0.4244 0.4155; 0.6607 0.0029 0.6882; 0.8294 0.2441 0.6848; 0.6454 0.1585 0.9532; 0.8325 0.4207 0.9394; 0.6814 0.5091 0.2034; 0.8073 0.7389 0.1973; 0.6612 0.6679 0.4171; 0.8289 0.9233 0.4378; 0.6398 0.4782 0.6881; 0.8277 0.7401 0.6923; 0.6570 0.6603 0.9404; 0.8053 0.9309 0.9509"}}, "run_times": ["one phase's search with PET-MAD, and its r²SCAN+rVV10 relaxations in our DFT code, 2 runs (96 atoms): 110 to 216 s each on 8 vCPUs (AMD EPYC, Intel Xeon).", "one phase's r²SCAN+rVV10 relaxations in our DFT code as a clamped film, with starts and steps from PET-MAD (96 atoms): 138 s on 8 vCPUs (Intel Xeon).", "one route's r²SCAN+rVV10 relaxations and elastic bands in our DFT code, with starts and steps from PET-MAD (96 atoms): 987 s on 8 vCPUs (AMD EPYC 9755).", "r²SCAN+rVV10 single points in our DFT code, with a search for lower electronic states and Bader charges (96 atoms): 360 s on 8 vCPUs (AMD EPYC 9755).", "the phases, bands and saddle relaxed again in r²SCAN, in our DFT code, with steps from PET-MAD (96 atoms): 914 s on 8 vCPUs (AMD EPYC 9755).", "r²SCAN single points in our DFT code, with a search for lower electronic states (96 atoms): 75 s on 8 vCPUs (AMD EPYC 9755).", "the phases, bands and saddle relaxed again in PBEsol, in our DFT code, with steps from PET-MAD (96 atoms): 439 s on 8 vCPUs (AMD EPYC 9755).", "PBEsol single points in our DFT code, with a search for lower electronic states (96 atoms): 86 s on 8 vCPUs (AMD EPYC 9755).", "the phases, bands and saddle relaxed again in LDA, in our DFT code, with steps from PET-MAD (96 atoms): 779 s on 8 vCPUs (AMD EPYC 9755).", "LDA single points in our DFT code, with a search for lower electronic states (96 atoms): 66 s on 8 vCPUs (AMD EPYC 9755).", "HSE06 single points in our DFT code, with a search for lower electronic states (96 atoms): 29 s on one H100."]}